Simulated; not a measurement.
{"formula": "YMg2Ge", "space_group": "P4/mmm", "property": "plasma frequency and Fermi velocity", "method": {"name": "r²SCAN", "program": "The DFT code and BoltzTraP2 26.3.1", "known_error": "In our tests on 28 metals, its plasma frequencies missed the measured ones by 13% in the median and were mostly too high, most of all in the magnets Fe and FeSn, at 1.7 and 2.6 times the measured."}, "notes": ["BoltzTraP2 interpolated the bands from 224 irreducible k-points. The sums over the Fermi surface are at 300 K, without spin–orbit coupling. The plasma frequency is Drude's, unscreened. All electrons are taken to have one mean free path λ, which isn't calculated. Correlations that make electrons heavier are left out."], "structure": {"cell": {"a": 4.31, "c": 4.676}, "sites": [["Y", "1a", 0, 0, 0], ["Mg", "2e", 0, 0.5, 0.5], ["Ge", "1c", 0.5, 0.5, 0]], "relaxed_in": "r²SCAN", "starting_structure": "a calculated one from the Alexandria database"}, "values": {"plasma_frequency_eV": 5.17, "rms_fermi_velocity_1e5_m_per_s": 8.38, "resistivity_times_mean_free_path_1e-16_ohm_m2": 15.8, "lowest_plasma_frequency_eV": 4.82, "highest_plasma_frequency_eV": 5.33, "resistivity_times_mean_free_path_along_best_axis_1e-16_ohm_m2": 15.1, "resistivity_times_mean_free_path_along_worst_axis_1e-16_ohm_m2": 17.5}, "ground_state": {"method": "r²SCAN", "program": "dft", "energy_above_hull_meV_per_atom": 155, "magnetic_order": "none"}, "notes_on_the_results": {"notes": ["The plasma frequency is 5.33 eV in the ab plane and 4.82 along c, with a root mean square of 5.17. On their own k-mesh, these sums have 0.32 states per eV and atom at the Fermi level.", "The resistivity times λ is 15.1 × 10⁻¹⁶ Ω m² in the ab plane and 17.5 along c, with a harmonic mean of 15.8."]}, "run_times": {"this_property": ["r²SCAN single point with band energies, 3 runs (4 atoms, 490 k-points): from 10 s (bands at 90 k-points) to 15 s (bands at 320 k-points) on 4 vCPUs (Intel Xeon), summing to 36 s.", "BoltzTraP2, band interpolation and Boltzmann transport, 2 runs (4 atoms, 5 bands): 8 s (90 irreducible k-points) and 9 s (224 irreducible k-points) on 4 vCPUs (AMD EPYC).", "Together these used 3.5 vCPU-minutes."]}}